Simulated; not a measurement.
{"material": "amorphous SiO₂/largely crystalline HfO₂ with an oxide layer of 75% Ca and 25% In", "family": "dipole layers between amorphous silica and largely crystalline hafnia", "design": {"dopant": "In", "codopant": "Ca", "share": 75}, "added_cations_1e14_per_cm2": {"Ca": 5.44, "In": 1.81}, "method": "Learned potentials made this structure. NEP89 quenched the two films, and PET-MAD relaxed them, and then, with every mass set to 25 u, melted the middle of the stack at 5000 K, held it at 3200 K for 4.5 ps, cooled it to 1400 K in 9 ps and then to 100 K, and relaxed it. r²SCAN at 500 eV (PAW, Γ point, dipole correction) then relaxed it for up to 12 steps, towards 0.12 eV/Å. Atoms tagged 0 stayed where the potentials put them, and those tagged 2 moved as one body. The undoped stacks' and crystalline oxides' values were calculated beforehand in the DFT code, with the same PAW files. A threshold shift is the vacuum step of a blank, which is the same stack with a layer of HfO₂, less this stack's.", "check_against_measurements": "This method missed its check: for six elements, differences between mean shifts were 0.32 V off, where 0.25 was allowed and predicting no change gives 0.44. That supports a large change's direction, and not its size. The other quantities are unchecked. No measured shift was compared for Ca. No measured shift was compared for In.", "limits": "There is no silicon channel, gate metal or fixed charge, and the layer was put at the interface by hand. The potentials have no explicit long-range electrostatics. PET-MAD's energies favour large dipoles more than r²SCAN's do, so it probably exaggerates differences between layers. The slab's free faces can set its gap. The melt's height is fixed by an assumed volume for each oxide, which the added thickness mostly repeats.", "note": "This is one small glass. Its step scatters from glass to glass by 0.6 to 1.2 V, depending on the layer, so only the mean of many is a prediction. A state's shares are as the DFT code divides it among the atoms, and another division would give other shares.", "zero_of_the_shifts": "The blank only adds HfO₂ to HfO₂, which should shift nothing, yet its vacuum step lies 0.26 ± 0.05 V from that of the stack with no layer, for an unknown cause. So the zero of these shifts is unsure by about that much, and those from the blank were mostly more negative than the measured ones.", "threshold_shift_of_all_cells_V": {"mean": -0.703, "standard_error": 0.071, "cells": 127, "mean_from_the_stack_with_no_layer": -0.442}, "r2SCAN": {"vacuum_step_hafnia_less_silica_eV": -0.862, "slab_gap_eV": 3.277, "highest_filled_state_shares": {"O": 0.95, "Si": 0.01, "Hf": 0.01, "Ca": 0.02, "In": 0.0}, "lowest_empty_state_shares": {"O": 0.55, "Si": 0.02, "Hf": 0.02, "Ca": 0.05, "In": 0.35}, "threshold_shift_V": -0.746, "largest_force_left_eV_per_angstrom": 0.091, "dopants": {"Ca": {"effective_coordination_number": 4.75, "oxygen_bond_angstrom": 2.338, "share_of_its_oxygens_on_Si": 0.57, "share_of_its_oxygens_on_Hf": 0.43}, "In": {"effective_coordination_number": 3.95, "oxygen_bond_angstrom": 2.058, "share_of_its_oxygens_on_Si": 0.5, "share_of_its_oxygens_on_Hf": 0.33}}, "Si_O_Si_bridges": 43, "oxygens_on_one_Si": 11, "O_O_bonds": 0}, "structure_from_the_learned_potentials": {"cell_angstrom": [10.5, 10.5, 29.0], "elements": "O O O Si O Si O Si O O O Si Si O Si O Si O O Si O O O Si Si O O O Si Si O Si O Si O Si O Si O Si O O Si O Si O O O O Si O O O O O O O O O O Si O Si O Si O O O O O Si O Hf Hf O Hf O O O O O O Hf O Hf Hf O Hf O Hf O O O O O Hf Hf Hf O O Hf O Hf O O O O Hf Hf O O O Hf O O O Hf O O Hf O O O Hf O O O O O O Hf O Hf O O O Hf O O Hf O O Hf O O Ca In O Ca Ca Ca O Ca O O O O In Ca O O", "tags": "11101001101000111110100100000011100101010110010010110101001111001000111022211212212212111122111211121212112121212212112221222121211121221212122111111111111111111", "positions_angstrom": [[2.957, 5.668, 10.076], [3.028, 0.707, 12.216], [4.595, 0.477, 9.956], [3.048, 6.274, 8.569], [5.95, 6.174, 10.071], [3.704, 4.766, 6.104], [3.866, 1.414, 7.615], [3.55, 10.317, 11.025], [5.074, 7.411, 16.367], [5.513, 8.206, 5.49], [6.713, 4.91, 12.156], [8.765, 9.824, 6.422], [5.03, 0.634, 8.431], [2.208, 0.648, 5.666], [3.52, 6.854, 16.257], [4.46, 9.086, 11.685], [5.656, 7.369, 9.06], [6.997, 10.17, 11.607], [8.543, 1.592, 9.965], [8.962, 6.721, 6.613], [7.113, 6.316, 14.44], [8.94, 5.704, 7.893], [10.147, 10.12, 5.578], [3.651, 4.848, 13.889], [7.987, 1.631, 8.409], [7.657, 6.452, 5.643], [0.04, 3.918, 9.05], [5.44, 9.821, 7.54], [5.764, 9.775, 5.933], [8.961, 4.293, 8.69], [2.877, 8.018, 15.315], [6.076, 8.915, 11.366], [1.192, 1.527, 8.757], [3.611, 1.467, 6.014], [2.461, 5.691, 5.501], [6.326, 6.173, 13.101], [8.666, 0.412, 7.612], [9.687, 1.008, 10.97], [1.766, 6.825, 7.748], [1.148, 10.436, 9.158], [6.324, 6.992, 7.687], [7.888, 4.37, 9.913], [3.585, 4.285, 10.678], [6.371, 1.542, 8.482], [6.106, 6.777, 6.081], [3.649, 5.332, 15.587], [8.414, 3.063, 7.76], [5.112, 5.533, 5.678], [2.37, 9.806, 10.005], [1.471, 6.856, 6.139], [6.294, 8.63, 9.791], [10.362, 10.27, 10.145], [4.819, 0.511, 5.338], [3.513, 4.218, 12.278], [8.879, 8.308, 7.018], [5.116, 3.847, 10.266], [3.632, 4.993, 7.725], [3.628, 3.132, 5.692], [4.689, 6.075, 13.427], [0.307, 2.256, 11.089], [0.73, 5.086, 15.063], [6.428, 7.66, 12.368], [1.202, 9.896, 6.084], [1.726, 8.403, 5.604], [6.456, 4.747, 10.564], [1.096, 9.805, 7.688], [4.09, 7.516, 8.768], [7.354, 10.024, 5.605], [9.484, 0.736, 12.542], [2.492, 3.195, 10.18], [1.007, 2.801, 9.708], [10.402, 6.494, 5.872], [4.148, 9.447, 23.228], [9.404, 9.442, 23.24], [5.294, 0.694, 23.662], [3.002, 9.441, 19.523], [1.765, 4.311, 19.807], [0.368, 2.442, 21.844], [9.954, 4.162, 14.732], [5.62, 5.946, 21.843], [5.29, 4.197, 23.658], [1.818, 2.304, 17.94], [4.144, 5.944, 23.228], [8.15, 2.443, 21.658], [5.616, 0.626, 18.108], [1.486, 0.694, 22.126], [7.282, 5.713, 17.93], [0.387, 4.03, 18.323], [7.021, 7.639, 19.961], [8.557, 5.999, 19.442], [0.371, 9.444, 21.845], [8.146, 5.946, 21.657], [1.739, 0.722, 20.019], [9.435, 0.527, 19.455], [4.443, 9.429, 18.007], [1.48, 7.693, 22.122], [5.766, 4.263, 18.561], [3.15, 2.578, 19.568], [7.05, 4.105, 20.06], [2.854, 0.699, 23.601], [0.489, 0.714, 18.196], [0.048, 7.689, 23.656], [3.209, 6.119, 19.586], [5.29, 7.695, 23.659], [6.79, 2.434, 17.998], [6.94, 0.714, 19.974], [8.108, 0.695, 23.619], [5.658, 7.814, 18.293], [4.145, 2.444, 23.23], [5.938, 10.306, 14.357], [2.893, 5.941, 21.639], [1.348, 4.332, 16.457], [1.482, 4.192, 22.123], [2.899, 9.455, 21.641], [9.679, 2.474, 17.804], [5.626, 9.447, 21.849], [8.271, 2.376, 19.471], [4.332, 4.192, 20.066], [2.851, 4.196, 23.597], [9.402, 2.44, 23.24], [0.365, 5.941, 21.84], [1.757, 9.621, 17.95], [8.105, 7.695, 23.614], [6.736, 4.195, 22.14], [0.047, 4.191, 23.658], [10.498, 0.113, 16.398], [2.898, 2.442, 21.64], [1.823, 1.85, 15.057], [2.851, 7.696, 23.591], [4.152, 3.265, 17.804], [8.217, 9.392, 19.576], [4.326, 7.828, 19.871], [9.4, 5.94, 23.239], [9.424, 7.901, 19.115], [8.104, 4.194, 23.614], [8.154, 9.452, 21.658], [2.942, 3.045, 16.182], [0.052, 0.692, 23.661], [4.824, 5.963, 18.376], [6.74, 0.696, 22.143], [4.398, 1.186, 16.425], [5.624, 2.445, 21.85], [6.735, 7.696, 22.14], [1.809, 7.692, 19.992], [4.264, 0.902, 19.526], [8.557, 5.667, 15.856], [7.667, 0.326, 13.368], [4.186, 3.307, 14.458], [0.578, 7.659, 17.451], [9.794, 2.025, 15.343], [1.965, 2.458, 12.852], [9.477, 4.091, 19.796], [4.919, 8.392, 14.268], [7.625, 2.028, 14.592], [0.231, 6.558, 15.419], [1.937, 4.804, 13.947], [2.601, 6.66, 17.613], [5.63, 1.793, 14.881], [2.222, 10.17, 15.711], [9.957, 5.708, 17.909], [6.982, 9.507, 17.963]]}, "structure_after_r2SCAN": {"cell_angstrom": [10.5, 10.5, 29.0], "elements": "O O O Si O Si O Si O O O Si Si O Si O Si O O Si O O O Si Si O O O Si Si O Si O Si O Si O Si O Si O O Si O Si O O O O Si O O O O O O O O O O Si O Si O Si O O O O O Si O Hf Hf O Hf O O O O O O Hf O Hf Hf O Hf O Hf O O O O O Hf Hf Hf O O Hf O Hf O O O O Hf Hf O O O Hf O O O Hf O O Hf O O O Hf O O O O O O Hf O Hf O O O Hf O O Hf O O Hf O O Ca In O Ca Ca Ca O Ca O O O O In Ca O O", "tags": "11101001101000111110100100000011100101010110010010110101001111001000111022211212212212111122111211121212112121212212112221222121211121221212122111111111111111111", "positions_angstrom": [[2.929, 5.693, 10.079], [3.002, 0.827, 12.189], [4.574, 0.5, 9.949], [3.048, 6.274, 8.569], [5.956, 6.186, 10.06], [3.704, 4.766, 6.104], [3.866, 1.414, 7.615], [3.512, 10.389, 11.029], [4.849, 7.714, 16.432], [5.513, 8.206, 5.49], [6.664, 5.012, 12.204], [8.765, 9.824, 6.422], [5.03, 0.634, 8.431], [2.208, 0.648, 5.666], [3.302, 7.142, 16.289], [4.401, 9.152, 11.693], [5.656, 7.383, 9.06], [6.941, 10.224, 11.604], [8.528, 1.612, 9.958], [8.962, 6.721, 6.613], [6.868, 6.395, 14.525], [8.94, 5.704, 7.893], [10.147, 10.12, 5.578], [3.468, 5.034, 13.928], [7.987, 1.631, 8.409], [7.657, 6.452, 5.643], [0.04, 3.918, 9.05], [5.44, 9.821, 7.54], [5.764, 9.775, 5.933], [8.961, 4.293, 8.69], [2.691, 8.299, 15.318], [6.017, 8.97, 11.372], [1.181, 1.536, 8.767], [3.611, 1.467, 6.014], [2.461, 5.691, 5.501], [6.182, 6.265, 13.131], [8.666, 0.412, 7.612], [9.649, 1.022, 10.98], [1.766, 6.825, 7.748], [1.122, 10.448, 9.163], [6.324, 6.992, 7.687], [7.872, 4.38, 9.927], [3.532, 4.328, 10.74], [6.371, 1.542, 8.482], [6.106, 6.777, 6.081], [3.445, 5.626, 15.599], [8.414, 3.063, 7.76], [5.112, 5.533, 5.678], [2.339, 9.839, 10.026], [1.471, 6.856, 6.139], [6.259, 8.653, 9.805], [10.335, 10.289, 10.154], [4.819, 0.511, 5.338], [3.332, 4.322, 12.334], [8.879, 8.308, 7.018], [5.079, 3.886, 10.393], [3.632, 4.993, 7.725], [3.628, 3.132, 5.692], [4.525, 6.209, 13.38], [0.286, 2.259, 11.097], [0.535, 5.317, 15.12], [6.353, 7.733, 12.393], [1.202, 9.896, 6.084], [1.726, 8.403, 5.604], [6.447, 4.78, 10.61], [1.096, 9.805, 7.688], [4.09, 7.516, 8.768], [7.354, 10.024, 5.605], [9.366, 0.793, 12.541], [2.477, 3.219, 10.199], [1.0, 2.806, 9.725], [10.402, 6.494, 5.872], [3.915, 9.776, 23.314], [9.172, 9.772, 23.326], [5.062, 1.024, 23.748], [2.791, 9.758, 19.619], [1.538, 4.631, 19.875], [0.135, 2.772, 21.929], [9.735, 4.406, 14.846], [5.387, 6.275, 21.929], [5.058, 4.526, 23.743], [1.597, 2.596, 18.008], [3.911, 6.273, 23.313], [7.918, 2.772, 21.743], [5.408, 0.936, 18.231], [1.253, 1.024, 22.211], [7.061, 6.038, 18.007], [0.159, 4.344, 18.398], [6.791, 7.959, 20.04], [8.319, 6.317, 19.524], [0.138, 9.773, 21.931], [7.913, 6.275, 21.742], [1.504, 1.047, 20.101], [9.195, 0.845, 19.545], [4.224, 9.75, 18.1], [1.247, 8.022, 22.207], [5.534, 4.58, 18.64], [2.918, 2.898, 19.652], [6.826, 4.45, 20.135], [2.621, 1.028, 23.686], [0.271, 1.019, 18.303], [-0.185, 8.018, 23.741], [2.974, 6.439, 19.665], [5.057, 8.024, 23.744], [6.573, 2.753, 18.084], [6.702, 1.035, 20.053], [7.876, 1.024, 23.704], [5.428, 8.122, 18.364], [3.912, 2.773, 23.316], [5.718, 10.509, 14.274], [2.66, 6.27, 21.724], [1.149, 4.61, 16.53], [1.249, 4.522, 22.208], [2.666, 9.784, 21.726], [9.46, 2.778, 17.895], [5.393, 9.776, 21.934], [8.048, 2.701, 19.558], [4.114, 4.492, 20.146], [2.618, 4.525, 23.682], [9.169, 2.769, 23.326], [0.132, 6.27, 21.926], [1.545, 9.917, 18.06], [7.872, 8.024, 23.699], [6.503, 4.524, 22.225], [-0.186, 4.52, 23.743], [10.305, 0.386, 16.511], [2.665, 2.771, 21.725], [1.675, 2.084, 15.128], [2.618, 8.025, 23.676], [3.922, 3.57, 17.877], [7.99, 9.705, 19.662], [4.1, 8.138, 19.948], [9.167, 6.27, 23.325], [9.195, 8.225, 19.186], [7.871, 4.523, 23.699], [7.921, 9.781, 21.743], [2.749, 3.337, 16.247], [-0.181, 1.021, 23.746], [4.592, 6.276, 18.465], [6.507, 1.025, 22.228], [4.228, 1.465, 16.505], [5.392, 2.774, 21.935], [6.502, 8.025, 22.226], [1.583, 8.004, 20.068], [4.03, 1.225, 19.613], [8.382, 5.967, 15.951], [7.497, 0.529, 13.335], [4.05, 3.545, 14.557], [0.355, 7.971, 17.516], [9.584, 2.26, 15.444], [1.876, 2.528, 12.903], [9.259, 4.407, 19.872], [4.726, 8.557, 14.227], [7.446, 2.172, 14.603], [0.062, 6.803, 15.457], [1.748, 4.963, 14.008], [2.392, 6.978, 17.653], [5.44, 1.951, 14.928], [2.106, 10.445, 15.881], [9.736, 6.028, 17.99], [6.764, 9.823, 18.041]]}, "run_times": ["melt and quench of 2 cells with the learned potential PET-MAD, 64 runs (161 atoms): 2,178 to 7,550 s each on 4 vCPUs (AMD EPYC, Intel Xeon).", "r²SCAN relaxation, 127 runs (161 atoms): 115 to 838 s each on 16 vCPUs (AMD EPYC, Intel Xeon).", "HSE06 single point, 4 runs (161 atoms): 594 to 730 s each on 16 vCPUs (AMD EPYC)."]}